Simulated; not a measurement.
{"formula": "Zr3PdN", "space_group": "Cmcm", "property": "Bader charges", "method": {"name": "r²SCAN, with Bader's analysis of the density", "program": "our DFT code", "known_error": "In our tests on over 100 crystals, our DFT code's and VASP's mean charges of an element differed by 0.01 e in the median, and by about 0.3 e at most, in perchlorates, where our DFT code's match a calculation with all the electrons."}, "notes": ["Sites are numbered by element in the order of the structure's list, and are given only where an element's atoms differ by 0.05 e or more.", "A Bader charge is not an oxidation state: in a salt it's usually smaller, and in an alloy it also counts how the atoms share the space.", "Our own script averages the atoms' charges, and gives any maximum of the density on a bond between two like atoms of a non-metal or metalloid to those atoms.", "Electrons between the atoms, as in an electride, count as an atom's unless the density has a maximum there."], "structure": {"cell": {"a": 3.336, "b": 11.466, "c": 8.952}, "sites": [["Zr", "4c", 0, 0.0548, 0.25], ["Zr", "8f", 0, 0.373, 0.0556], ["Pd", "4c", 0, 0.7509, 0.25], ["N", "4a", 0, 0, 0]], "relaxed_in": "r²SCAN", "starting_structure": "a calculated one from the Alexandria database"}, "values": {"mean_charges_e": {"Zr": 1.37, "Pd": -2.14, "N": -1.99}, "charges_of_unlike_sites_e": {"Zr1": 1.22, "Zr2": 1.45}, "mean_basin_volumes_Å3": {"Zr": 15.5, "Pd": 26.4, "N": 12.7}}, "ground_state": {"method": "r²SCAN", "program": "our DFT code", "energy_above_hull_meV_per_atom": 0, "magnetic_order": "none"}, "run_times": {"this_property": ["Our DFT code, r²SCAN single point with Bader charges (10 atoms, 576 k-points): 32 s on 4 vCPUs (AMD EPYC)."]}}